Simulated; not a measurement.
{"material": "amorphous Sr₀.₇Ga₀.₃O₁.₁₅ on GaN", "family": "amorphous insulators on GaN and silicon carbide", "design": {"channel": "GaN", "host": "Sr", "guest": "Ga", "share": 0.3, "nitrogen": 0}, "what": "one cell of amorphous Sr₀.₇Ga₀.₃O₁.₁₅", "formula": "Ga14Sr33O54", "method": "Quenched from the melt with the learned potential PET-MAD, which also gave the vibrations, and relaxed with its cell in r²SCAN (our DFT code). The gap with vibrations is from one snapshot, so its difference from the gap at rest is noisy. A gap is at Γ. It passes over one filled level for every 20 anions, and up to as many empty ones that are spread over fewer than ten atoms. Our DFT code is version 0.2.0, and VASP is version 6.6.1, in our patched build r10. PET-MAD gives forces in two ways, as the gradient of its energy and by a quicker direct prediction, which needn't agree with it. This cell was quenched with the gradient, and the glasses in the method's own check against measurements with the direct forces. The optical permittivity is from r²SCAN in VASP.", "check_against_measurements": {"summary": "Barriers for holes were compared with 18 photoemission values from three groups, mostly of simple oxides on GaN. A change of insulator within one group's values was 0.63 eV off, against 1.03 eV for predicting no change, but among the metal oxides alone it was hardly better than predicting no change. Barriers for electrons failed the same check (1.6 eV off, no better than no change), and oxynitrides, the interface's own dipole and the other properties are unchecked.", "properties": {"barrier for holes": {"bar": "missed, with an error in a change of 0.63 eV, where 0.5 was allowed and predicting no change gives 1.03", "least_change_taken_as_resolved": "0.65 eV"}}, "failed": {"barrier for electrons": "an error in a change of 1.63 eV, against a bar of 0.50 and 1.60 for predicting no change"}}, "known_limit": "Against 12 measured cases on GaN and SiC, ten of this method's conduction edges were within about 0.8 eV, as often high as low. MgO's was about 3 eV too low, and that of an oxide of Al and Ti 1.5 eV too high. So a change in the barrier for electrons between insulators was no better than predicting none.", "caveats": ["By our own rule, a cell is partly crystallised if its cations' strongest Bragg peak is over half a perfect crystal's. Glassy ones have 0.15 to 0.4 of it, and some lie between.", "The hybrid's gaps of these glasses can miss those of real films by about 2 eV either way. Silica's is 9.9 eV against a measured 8.9 (Afanas'ev and Stesmans, 2000), and MgO's barriers on GaN are 2.3 eV for holes and 0.1 for electrons, against a measured 1.2 and 2.8 (Supardan and colleagues, 2019)."], "quench_ps": 13.8, "partly_crystallised": false, "density_g_cm3": 4.312, "optical_permittivity_zz": 3.08, "gap_ev": {"r2scan": 2.972, "hse06": 3.967, "dielectric_dependent_pbe0": 5.354, "dielectric_dependent_pbe0_with_vibrations": 5.075}, "cations": {"Ga": {"anions_around": 4.0, "median_bond_angstrom": 1.857}, "Sr": {"anions_around": 5.545, "median_bond_angstrom": 2.532}}, "largest_force_left_ev_angstrom": 0.045, "structure_from_learned_potential": {"lattice_angstrom": [[12.22, 0.0, 0.0], [0.0, 12.22, 0.0], [0.0, 0.0, 12.22]], "sites_fractional": [["O", 0.6476, 0.8717, 0.2565], ["Ga", 0.2354, 0.2895, 0.8285], ["Sr", 0.9064, 0.8124, 0.8388], ["Sr", 0.5635, 0.4777, 0.4795], ["Ga", 0.1987, 0.0634, 0.5174], ["O", 0.952, 0.3447, 0.9539], ["O", 0.5792, 0.8956, 0.5241], ["Ga", 0.6707, 0.0134, 0.2108], ["O", 0.8162, 0.0246, 0.1713], ["O", 0.9297, 0.2534, 0.438], ["Sr", 0.8664, 0.1985, 0.255], ["O", 0.9091, 0.4234, 0.273], ["O", 0.8957, 0.4712, 0.7327], ["O", 0.1136, 0.7701, 0.3113], ["Sr", 0.3486, 0.5252, 0.0234], ["Sr", 0.2087, 0.5456, 0.5455], ["O", 0.389, 0.1464, 0.2106], ["O", 0.8503, 0.6434, 0.1438], ["Sr", 0.801, 0.835, 0.1118], ["O", 0.7573, 0.6755, 0.7929], ["O", 0.2752, 0.3717, 0.5078], ["Sr", 0.6285, 0.8132, 0.6953], ["O", 0.1228, 0.3321, 0.7346], ["Sr", 0.8898, 0.1096, 0.0054], ["O", 0.2605, 0.7234, 0.5034], ["O", 0.8575, 0.9258, 0.658], ["Sr", 0.0713, 0.4737, 0.8629], ["O", 0.5762, 0.3763, 0.2969], ["O", 0.8056, 0.1641, 0.6064], ["O", 0.7591, 0.2916, 0.1082], ["Sr", 0.3951, 0.0829, 0.7795], ["Sr", 0.4217, 0.7909, 0.8977], ["Sr", 0.105, 0.2953, 0.5364], ["O", 0.5652, 0.9688, 0.8284], ["Sr", 0.748, 0.8898, 0.427], ["O", 0.3251, 0.0377, 0.5915], ["O", 0.1637, 0.9327, 0.4556], ["Sr", 0.4656, 0.0185, 0.4331], ["O", 0.9132, 0.014, 0.4082], ["Sr", 0.0938, 0.0351, 0.2743], ["Sr", 0.561, 0.2315, 0.157], ["O", 0.3014, 0.9224, 0.84], ["O", 0.763, 0.4314, 0.4723], ["O", 0.2249, 0.382, 0.9519], ["Sr", 0.1715, 0.7759, 0.1229], ["Ga", 0.8327, 0.5517, 0.8396], ["O", 0.3696, 0.8625, 0.3302], ["Sr", 0.9959, 0.8478, 0.5112], ["Sr", 0.0375, 0.3885, 0.1261], ["Ga", 0.9033, 0.4052, 0.4225], ["O", 0.951, 0.6238, 0.9023], ["Sr", 0.4618, 0.7336, 0.4864], ["Sr", 0.7367, 0.4768, 0.1869], ["O", 0.0716, 0.8719, 0.7175], ["Ga", 0.2352, 0.8155, 0.3866], ["O", 0.0207, 0.484, 0.4786], ["O", 0.5971, 0.8052, 0.0148], ["Sr", 0.3877, 0.9683, 0.1474], ["Sr", 0.2628, 0.8544, 0.6633], ["O", 0.7708, 0.2205, 0.8757], ["O", 0.5854, 0.0371, 0.0817], ["O", 0.3618, 0.283, 0.742], ["O", 0.0876, 0.5839, 0.099], ["Sr", 0.5053, 0.735, 0.196], ["Ga", 0.6291, 0.9448, 0.9643], ["O", 0.9907, 0.8095, 0.0291], ["O", 0.3591, 0.4065, 0.1901], ["Ga", 0.912, 0.1188, 0.5122], ["O", 0.4643, 0.5861, 0.8563], ["Sr", 0.6261, 0.6186, 0.9531], ["Ga", 0.3842, 0.3501, 0.6119], ["Sr", 0.9243, 0.2713, 0.754], ["Ga", 0.9673, 0.6581, 0.0483], ["Ga", 0.4802, 0.4817, 0.2397], ["Ga", 0.7998, 0.3341, 0.9685], ["O", 0.5484, 0.5477, 0.12], ["O", 0.6404, 0.1155, 0.3196], ["O", 0.4953, 0.2884, 0.5272], ["Sr", 0.3528, 0.2807, 0.3522], ["Ga", 0.4776, 0.6029, 0.7081], ["O", 0.3519, 0.7282, 0.0715], ["O", 0.7546, 0.4767, 0.9477], ["Sr", 0.8075, 0.5879, 0.5901], ["O", 0.8613, 0.723, 0.4496], ["O", 0.0493, 0.0936, 0.5935], ["O", 0.1934, 0.1624, 0.4084], ["O", 0.0407, 0.1915, 0.1586], ["Ga", 0.9888, 0.9963, 0.7023], ["Sr", 0.741, 0.0638, 0.7657], ["O", 0.4796, 0.594, 0.3433], ["O", 0.7781, 0.945, 0.9343], ["O", 0.9693, 0.0704, 0.8285], ["Sr", 0.9733, 0.6262, 0.3145], ["O", 0.2446, 0.1545, 0.8962], ["O", 0.2003, 0.9838, 0.1125], ["Sr", 0.1449, 0.9857, 0.9193], ["Sr", 0.2385, 0.2067, 0.0858], ["Sr", 0.6776, 0.2453, 0.4693], ["O", 0.4012, 0.5057, 0.6213], ["O", 0.4324, 0.7488, 0.6938], ["O", 0.6014, 0.6224, 0.6122]]}, "structure_after_r2scan": {"lattice_angstrom": [[12.119, -0.207, 0.367], [-0.207, 12.282, 0.045], [0.367, 0.045, 12.258]], "sites_fractional": [["O", 0.6536, 0.8646, 0.266], ["Ga", 0.2295, 0.2834, 0.8287], ["Sr", 0.9018, 0.8094, 0.8405], ["Sr", 0.5657, 0.4776, 0.4756], ["Ga", 0.1939, 0.0561, 0.5161], ["O", 0.9513, 0.3506, 0.9449], ["O", 0.5864, 0.9059, 0.5347], ["Ga", 0.6709, 0.0076, 0.2207], ["O", 0.8184, 0.0241, 0.177], ["O", 0.9362, 0.249, 0.4323], ["Sr", 0.8587, 0.2043, 0.2547], ["O", 0.9007, 0.4204, 0.2653], ["O", 0.8989, 0.4698, 0.7316], ["O", 0.1435, 0.7311, 0.3184], ["Sr", 0.3219, 0.5384, 0.038], ["Sr", 0.2451, 0.5546, 0.408], ["O", 0.3833, 0.1667, 0.1887], ["O", 0.8614, 0.6431, 0.1439], ["Sr", 0.8039, 0.8326, 0.1133], ["O", 0.7599, 0.668, 0.7934], ["O", 0.2863, 0.3863, 0.5004], ["Sr", 0.6404, 0.813, 0.6964], ["O", 0.1222, 0.323, 0.7355], ["Sr", 0.8874, 0.1156, 0.0073], ["O", 0.2719, 0.7296, 0.5059], ["O", 0.8529, 0.9225, 0.6684], ["Sr", 0.0824, 0.4798, 0.8429], ["O", 0.5571, 0.3818, 0.2858], ["O", 0.8093, 0.1613, 0.6131], ["O", 0.7617, 0.2917, 0.1094], ["Sr", 0.3856, 0.0768, 0.7743], ["Sr", 0.4236, 0.7957, 0.9], ["Sr", 0.1126, 0.3099, 0.5361], ["O", 0.5632, 0.9612, 0.8446], ["Sr", 0.7545, 0.8838, 0.4276], ["O", 0.3128, 0.0213, 0.5917], ["O", 0.1568, 0.9334, 0.4358], ["Sr", 0.4702, 0.0188, 0.4453], ["O", 0.9148, 0.0099, 0.4146], ["Sr", 0.0859, 0.0543, 0.2823], ["Sr", 0.5704, 0.2251, 0.1544], ["O", 0.293, 0.9139, 0.8467], ["O", 0.7649, 0.4215, 0.4745], ["O", 0.2172, 0.3785, 0.9518], ["Sr", 0.1705, 0.7844, 0.1287], ["Ga", 0.8369, 0.5493, 0.8413], ["O", 0.3799, 0.8749, 0.3309], ["Sr", 0.9965, 0.8419, 0.5226], ["Sr", 0.0379, 0.3923, 0.1103], ["Ga", 0.907, 0.3986, 0.4138], ["O", 0.957, 0.6234, 0.8965], ["Sr", 0.4722, 0.7391, 0.4961], ["Sr", 0.7341, 0.4793, 0.1778], ["O", 0.0663, 0.8744, 0.7176], ["Ga", 0.2442, 0.8179, 0.39], ["O", 0.029, 0.4803, 0.451], ["O", 0.6056, 0.7951, 0.0207], ["Sr", 0.3805, 0.9796, 0.154], ["Sr", 0.2589, 0.8371, 0.6742], ["O", 0.7648, 0.2207, 0.8818], ["O", 0.5858, 0.0255, 0.0958], ["O", 0.3559, 0.2745, 0.7354], ["O", 0.1033, 0.5897, 0.0769], ["Sr", 0.5017, 0.7426, 0.1989], ["Ga", 0.6305, 0.9374, 0.9749], ["O", 0.9981, 0.8115, 0.0224], ["O", 0.3202, 0.4477, 0.2305], ["Ga", 0.9159, 0.118, 0.5133], ["O", 0.452, 0.5897, 0.8613], ["Sr", 0.6157, 0.6122, 0.9499], ["Ga", 0.3813, 0.352, 0.6094], ["Sr", 0.9258, 0.2705, 0.7545], ["Ga", 0.9782, 0.6593, 0.0394], ["Ga", 0.4659, 0.4917, 0.2448], ["Ga", 0.799, 0.3363, 0.9673], ["O", 0.536, 0.5543, 0.1224], ["O", 0.6344, 0.1156, 0.3221], ["O", 0.4943, 0.2824, 0.5249], ["Sr", 0.3618, 0.2791, 0.3517], ["Ga", 0.4778, 0.6025, 0.7119], ["O", 0.3511, 0.7412, 0.0795], ["O", 0.7513, 0.4768, 0.9541], ["Sr", 0.8057, 0.5794, 0.5937], ["O", 0.8639, 0.7202, 0.4546], ["O", 0.0482, 0.09, 0.591], ["O", 0.2005, 0.1648, 0.4154], ["O", 0.033, 0.197, 0.152], ["Ga", 0.9857, 0.9978, 0.7057], ["Sr", 0.7396, 0.0623, 0.7763], ["O", 0.4653, 0.5986, 0.3541], ["O", 0.781, 0.9459, 0.9412], ["O", 0.9667, 0.0738, 0.8293], ["Sr", 0.9697, 0.6229, 0.3146], ["O", 0.2363, 0.1478, 0.8937], ["O", 0.1918, 0.9889, 0.1206], ["Sr", 0.1329, 0.9779, 0.9263], ["Sr", 0.2301, 0.2031, 0.0785], ["Sr", 0.6801, 0.2361, 0.4879], ["O", 0.4237, 0.497, 0.6256], ["O", 0.4371, 0.748, 0.6988], ["O", 0.6083, 0.6299, 0.6095]]}, "run_times": ["r²SCAN and HSE06 on the channel's crystal in our DFT code (4 atoms): 11 s on 16 vCPUs (Intel Xeon).", "melt and quench of the insulator on the channel with PET-MAD, 10 runs (291 atoms): 673 to 2,054 s each on 16 vCPUs (AMD EPYC, Intel Xeon).", "r²SCAN relaxation of the stack in our DFT code, 10 runs (381 atoms): 412 to 1,429 s each on 16 vCPUs (AMD EPYC, Intel Xeon).", "melt, quench and vibrations of the glass with PET-MAD, on its energy's gradient, 6 runs (101 atoms): 3,035 to 3,146 s each on 4 vCPUs (AMD EPYC).", "r²SCAN relaxation of the glass in our DFT code, 6 runs (101 atoms): 178 to 667 s each on 16 vCPUs (AMD EPYC, Intel Xeon).", "levels of the glass in our DFT code, once with HSE06 and twice with dielectric-dependent PBE0, 6 runs (101 atoms): 271 to 488 s each on 16 vCPUs (AMD EPYC)."]}